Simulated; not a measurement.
{"formula": "C14H24O2", "space_group": "P2_1", "property": "electric field gradients and quadrupole couplings", "method": {"name": "r²SCAN+rVV10", "program": "dft", "known_error": "In our tests on 74 crystals, 83 quadrupole couplings of various elements lay typically 10% from the measured ones, and within 25% four times in five, though small ones can be far off."}, "notes": ["The gradients are for atoms at rest. Vzz is the tensor's principal value of largest size. A coupling is the size of eQVzz/h, for the isotope's tabulated quadrupole moment Q (Stone, IAEA, INDC(NDS)-0833, 2021). A site's number counts its element's sites in the structure's order.", "Our tests had no ²H. Where water or a CH₃, NH₃ or NH₄ group turns, a measured coupling is an average, and can be far smaller.", "The remaining notes are on the crystal's structure and ground state.", "In a crystal of molecules, the gap in r²SCAN+rVV10 was typically 35 to 45% narrower than by G₀W₀ in our tests."], "caution": "Some of these results are doubtful; see the notes after them.", "structure": {"cell": {"a": 6.375, "b": 9.181, "c": 10.154, "beta": 97.7}, "sites": [["C", "2a", 0.0507, 0, 0.0946], ["C", "2a", 0.1197, 0.9483, 0.2335], ["C", "2a", 0.1825, 0.7548, 0.6126], ["C", "2a", 0.1869, 0.108, 0.6439], ["C", "2a", 0.1838, 0.899, 0.8908], ["C", "2a", 0.2186, 0.0107, 0.0041], ["C", "2a", 0.2241, 0.1648, 0.9466], ["C", "2a", 0.3654, 0.9111, 0.8072], ["C", "2a", 0.3785, 0.0649, 0.7445], ["C", "2a", 0.3804, 0.781, 0.712], ["C", "2a", 0.3997, 0.1764, 0.8592], ["C", "2a", 0.4061, 0.4481, 0.4223], ["C", "2a", 0.4198, 0.5711, 0.3227], ["C", "2a", 0.4218, 0.3008, 0.3561], ["H", "2a", -0.0119, 0.9454, 0.2917], ["H", "2a", 0.0295, 0.9188, 0.8319], ["H", "2a", 0.0362, 0.087, 0.6801], ["H", "2a", 0.0412, 0.7483, 0.6625], ["H", "2a", 0.0692, 0.1885, 0.8903], ["H", "2a", 0.1556, 0.8393, 0.5368], ["H", "2a", 0.1905, 0.84, 0.2299], ["H", "2a", 0.1943, 0.2249, 0.6239], ["H", "2a", 0.179, 0.7894, 0.9324], ["H", "2a", 0.183, 0.0526, 0.5488], ["H", "2a", 0.1999, 0.6512, 0.5627], ["H", "2a", 0.2473, 0.0193, 0.279], ["H", "2a", 0.2506, 0.2443, 0.0272], ["H", "2a", 0.2557, 0.4541, 0.4629], ["H", "2a", 0.2837, 0.5629, 0.2442], ["H", "2a", 0.2866, 0.2883, 0.2778], ["H", "2a", 0.304, 0.6187, 0.8296], ["H", "2a", 0.3718, 0.9885, 0.0628], ["H", "2a", 0.4027, 0.2868, 0.8178], ["H", "2a", 0.4091, 0.6776, 0.3701], ["H", "2a", 0.4128, 0.2116, 0.4265], ["H", "2a", 0.4482, 0.6589, 0.0786], ["H", "2a", 0.4704, 0.9595, 0.4921], ["H", "2a", 0.5117, 0.9019, 0.8778], ["O", "2a", 0.1328, 0.5347, 0.9437], ["O", "2a", 0.4253, 0.6504, 0.7881]], "relaxed_in": "r²SCAN+rVV10", "starting_structure": "a measured one from the Crystallography Open Database"}, "values": {"sites": {"C1": {"Vzz_1e21_V_per_m2": 5.83, "asymmetry": 0.24}, "C2": {"Vzz_1e21_V_per_m2": -0.54, "asymmetry": 0.85}, "C3": {"Vzz_1e21_V_per_m2": 0.36, "asymmetry": 0.87}, "C4": {"Vzz_1e21_V_per_m2": 0.41, "asymmetry": 0.06}, "C5": {"Vzz_1e21_V_per_m2": 0.77, "asymmetry": 0.72}, "C6": {"Vzz_1e21_V_per_m2": -0.72, "asymmetry": 0.31}, "C7": {"Vzz_1e21_V_per_m2": 0.75, "asymmetry": 0.76}, "C8": {"Vzz_1e21_V_per_m2": -0.38, "asymmetry": 0.68}, "C9": {"Vzz_1e21_V_per_m2": 0.26, "asymmetry": 0.73}, "C10": {"Vzz_1e21_V_per_m2": 3.36, "asymmetry": 0.12}, "C11": {"Vzz_1e21_V_per_m2": -0.62, "asymmetry": 0.23}, "C12": {"Vzz_1e21_V_per_m2": -0.29, "asymmetry": 0.75}, "C13": {"Vzz_1e21_V_per_m2": -0.31, "asymmetry": 0.42}, "C14": {"Vzz_1e21_V_per_m2": -0.33, "asymmetry": 0.81}, "H1": {"Vzz_1e21_V_per_m2": 2.82, "asymmetry": 0.02, "isotope": "2H", "quadrupole_coupling_size_MHz": 0.195, "highest_NQR_line_MHz": 0.147}, "H2": {"Vzz_1e21_V_per_m2": 2.74, "asymmetry": 0.01, "isotope": "2H", "quadrupole_coupling_size_MHz": 0.189, "highest_NQR_line_MHz": 0.142}, "H3": {"Vzz_1e21_V_per_m2": 2.84, "asymmetry": 0.02, "isotope": "2H", "quadrupole_coupling_size_MHz": 0.196, "highest_NQR_line_MHz": 0.148}, "H4": {"Vzz_1e21_V_per_m2": 2.81, "asymmetry": 0.02, "isotope": "2H", "quadrupole_coupling_size_MHz": 0.194, "highest_NQR_line_MHz": 0.147}, "H5": {"Vzz_1e21_V_per_m2": 2.76, "asymmetry": 0.01, "isotope": "2H", "quadrupole_coupling_size_MHz": 0.191, "highest_NQR_line_MHz": 0.144}, "H6": {"Vzz_1e21_V_per_m2": 2.87, "asymmetry": 0.02, "isotope": "2H", "quadrupole_coupling_size_MHz": 0.198, "highest_NQR_line_MHz": 0.15}, "H7": {"Vzz_1e21_V_per_m2": 2.76, "asymmetry": 0.03, "isotope": "2H", "quadrupole_coupling_size_MHz": 0.191, "highest_NQR_line_MHz": 0.145}, "H8": {"Vzz_1e21_V_per_m2": 2.79, "asymmetry": 0.03, "isotope": "2H", "quadrupole_coupling_size_MHz": 0.193, "highest_NQR_line_MHz": 0.146}, "H9": {"Vzz_1e21_V_per_m2": 2.7, "asymmetry": 0.04, "isotope": "2H", "quadrupole_coupling_size_MHz": 0.186, "highest_NQR_line_MHz": 0.141}, "H10": {"Vzz_1e21_V_per_m2": 2.86, "asymmetry": 0.02, "isotope": "2H", "quadrupole_coupling_size_MHz": 0.198, "highest_NQR_line_MHz": 0.149}, "H11": {"Vzz_1e21_V_per_m2": 2.84, "asymmetry": 0.02, "isotope": "2H", "quadrupole_coupling_size_MHz": 0.196, "highest_NQR_line_MHz": 0.148}, "H12": {"Vzz_1e21_V_per_m2": 2.7, "asymmetry": 0.03, "isotope": "2H", "quadrupole_coupling_size_MHz": 0.187, "highest_NQR_line_MHz": 0.141}, "H13": {"Vzz_1e21_V_per_m2": 2.77, "asymmetry": 0.04, "isotope": "2H", "quadrupole_coupling_size_MHz": 0.191, "highest_NQR_line_MHz": 0.145}, "H14": {"Vzz_1e21_V_per_m2": 2.76, "asymmetry": 0.02, "isotope": "2H", "quadrupole_coupling_size_MHz": 0.191, "highest_NQR_line_MHz": 0.144}, "H15": {"Vzz_1e21_V_per_m2": 2.66, "asymmetry": 0.02, "isotope": "2H", "quadrupole_coupling_size_MHz": 0.184, "highest_NQR_line_MHz": 0.139}, "H16": {"Vzz_1e21_V_per_m2": 2.71, "asymmetry": 0.01, "isotope": "2H", "quadrupole_coupling_size_MHz": 0.187, "highest_NQR_line_MHz": 0.141}, "H17": {"Vzz_1e21_V_per_m2": 3.72, "asymmetry": 0.14, "isotope": "2H", "quadrupole_coupling_size_MHz": 0.257, "highest_NQR_line_MHz": 0.202}, "H18": {"Vzz_1e21_V_per_m2": 2.65, "asymmetry": 0.05, "isotope": "2H", "quadrupole_coupling_size_MHz": 0.183, "highest_NQR_line_MHz": 0.14}, "H19": {"Vzz_1e21_V_per_m2": 2.69, "asymmetry": 0.02, "isotope": "2H", "quadrupole_coupling_size_MHz": 0.186, "highest_NQR_line_MHz": 0.14}, "H20": {"Vzz_1e21_V_per_m2": 2.72, "asymmetry": 0.01, "isotope": "2H", "quadrupole_coupling_size_MHz": 0.188, "highest_NQR_line_MHz": 0.142}, "H21": {"Vzz_1e21_V_per_m2": 2.76, "asymmetry": 0.01, "isotope": "2H", "quadrupole_coupling_size_MHz": 0.191, "highest_NQR_line_MHz": 0.144}, "H22": {"Vzz_1e21_V_per_m2": 2.66, "asymmetry": 0.02, "isotope": "2H", "quadrupole_coupling_size_MHz": 0.184, "highest_NQR_line_MHz": 0.139}, "H23": {"Vzz_1e21_V_per_m2": 2.74, "asymmetry": 0.02, "isotope": "2H", "quadrupole_coupling_size_MHz": 0.19, "highest_NQR_line_MHz": 0.143}, "H24": {"Vzz_1e21_V_per_m2": 2.57, "asymmetry": 0.02, "isotope": "2H", "quadrupole_coupling_size_MHz": 0.178, "highest_NQR_line_MHz": 0.134}, "O1": {"Vzz_1e21_V_per_m2": -17.2, "asymmetry": 0.25, "Vzz_axis": "at 88° to its shortest bond (to C)", "isotope": "17O", "quadrupole_coupling_size_MHz": 10.7, "highest_NQR_line_MHz": 3.16}, "O2": {"Vzz_1e21_V_per_m2": -16.5, "asymmetry": 0.94, "Vzz_axis": "at 89° to the line to its nearest atom, an H", "isotope": "17O", "quadrupole_coupling_size_MHz": 10.2, "highest_NQR_line_MHz": 2.72}}}, "ground_state": {"method": "r²SCAN+rVV10", "program": "dft", "energy_above_hull_meV_per_atom": 81, "magnetic_order": "none"}, "notes_on_the_results": {"notes": ["By Löwdin's projections, O1's p orbital along the axis of Vzz holds 1.85 electrons, and the two across it 1.45 each on average; O2's p orbital along the axis of Vzz holds 1.92 electrons, and the two across it 1.50 each on average. These counts move charge from anions to cations, so they compare only between sites with like neighbours, and to about 0.03 electron. In our tests such counts followed large changes of a gradient, but not always those of about 10%.", "Where the asymmetry is near 1, Vzz's sign and axis say little.", "The remaining notes are on the crystal's structure and ground state.", "Its volume ends 6% smaller than in the measured structure from which it began. The calculation leaves out thermal and zero-point expansion."]}, "run_times": {"this_property": ["r²SCAN+rVV10 single point with electric field gradients (80 atoms, 60 k-points): 33 s on 16 vCPUs (Intel Xeon).", "r²SCAN+rVV10 single point (80 atoms, 60 k-points): 32 s on 16 vCPUs (AMD EPYC).", "Together these used 17 vCPU-minutes."]}}